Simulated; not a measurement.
{"step": "Al(N(CH3)2)3Cl* → Al(N(CH3)2)3* + Cl*", "face": "RhAl(110)", "about": "Part of a network of reactions for the thermal atomic layer deposition of RhAl on itself. The slab was cut from the crystal at rev-vdW-DF2's lattice (a = 2.990 Å), and is 6.4 Å thick, with its lowest 50% of atoms held and Al and Rh outermost. In rev-vdW-DF2 it had the lowest surface energy of 8 endings of 5 low-index faces that aren't polar, each in its smallest cell, at chemical potentials midway between those of the film's equilibria with its two neighbouring solids. In rev-vdW-DF2's tests of this slab with Cl, CO and an adatom, a finer k-mesh than the energies' moved an energy of adsorption by up to 0.04 eV (2.3%), a wider cell (where the site was the same) by 0.009 eV (0.5%), and more held layers by 0.06 eV (3.7%), where the percentages are of those energies' mean size.", "method": "Plane-wave PAW DFT in our DFT code. rev-vdW-DF2 made the structures and vibrations, from starts that learned potentials proposed, and r²SCAN+rVV10, optB88-vdW and RPBE are single points on those structures. optB88-vdW is close kin to rev-vdW-DF2, so their agreement shows little, and RPBE has no dispersion, so it binds large fragments too weakly. A star marks what is adsorbed. Each fragment is alone in its cell on a clean face, where a film that grows is crowded and rough. Energies are electronic, with no zero-point energy unless they say so. The slab is Al56Rh56, with its lowest 56 atoms held, in a cell of 1.77 nm² by 25 Å, with a dipole correction. Its k-mesh is 2×2 shifted for structures and 2×2 shifted for energies, which are extrapolated from a Gaussian smearing of 0.2 eV. Each energy had a search for lower electronic states. rev-vdW-DF2's also tested for a magnet, and the other methods have spin only where it found one. Wavenumbers are with the slab held still, so by the reduced mass the stretch of a bond to one of its atoms is too low, by up to about half where that atom is much the lighter. Reactants and products are each at their lowest found, and apart, from runs that aren't among those timed here. For a metal complex that any cycle doses, a whole silane, H2, O2, O3 and N2O, that is only among the forms in which it lands from the gas. Atoms count as bonded within 1.22 times the sum of their covalent radii plus 0.1 Å, and hollows of different stacking aren't told apart.", "search": "The learned potential PET-MAD began 18 scans and 40 guesses with the bonds half made, and refined the lowest, which it also tried at 24 other places. Another learned potential climbed from 32 copies of the lowest tops. DFT tried 3 of the lowest paths, and a lower one may exist. Moves between sites and conformers are taken to be faster than the step. One calculator jumped between all these structures, which is the likely cause of any warning on its trajectory's energy.", "known_errors": ["Against 15 barriers of small molecules on Ru, Rh, Ir and NiAl, derived from measurements (three are those of functionals that match molecular beams, one of them RPBE), the mean absolute error was 0.41 eV (46% of the mean size) in rev-vdW-DF2, 0.50 (55%) in r²SCAN+rVV10, 0.35 (39%) in optB88-vdW and 0.16 (18%) in RPBE. On average rev-vdW-DF2 put the 7 from the gas 0.56 eV (77%) too low, the 5 splittings on the surface 0.29 eV (31%) too low and the 3 recombinations 0.28 eV (22%) too high. In rev-vdW-DF2, 29 differences between them of over 0.2 eV (0.87 on average) were 58% off, and 86% had the right sign. So rev-vdW-DF2 missed our pass mark (0.2 eV and 25%, with differences under 50% off and 85% right in sign). RPBE met it. Trends between faces are barely tested. No measured case had a halogen, a precursor or a large ligand, or was on Mo or a silicide.", "In all 26 whole reactions that were checked against tabulated enthalpies (of metal halides, carbonyls and RuO₄), all four methods put the way from the gaseous precursor to the film too far uphill, by a mean 1.6 to 1.9 eV a molecule (47% to 57% of the mean size). Their spread doesn't show this error, and how it's shared among the steps is unknown.", "A random 162 steps were searched again on PET-MAD alone, about three times as hard and from another seed. In rev-vdW-DF2 its top was over 0.1 eV lower (about 14% of a typical barrier) in 24, and that much higher in 11. Only 10 of the lower ones were converged saddles that lead to the products, and those were at most 0.5 eV lower.", "As a test of the program alone, VASP made r²SCAN+rVV10 single points on the same structures for 1099 steps of smaller fragments without spin. Its barriers differed from our DFT code's by a mean 0.004 eV (0.6% of their mean size), and by at most 0.03."], "outcome": "The top is a saddle that was converged on DFT's forces, with a negative curvature along its mode. DFT relaxations from its two sides gave the structures before and after it. Those could stop at 0.05 eV/Å, so either may be a shelf and no true minimum.", "reaction_energy_eV": {"rev-vdW-DF2": -0.21, "r²SCAN+rVV10": -0.12, "optB88-vdW": -0.21, "RPBE": -0.63, "range": "0.51 eV, 174% of their mean size (0.09 eV without RPBE)", "signs": "agree"}, "in_rev-vdW-DF2": {"apart": {"Al(N(CH3)2)3Cl*": "Al to 2 Al and 1 Rh; N to 1 Al (×2); N to 1 Rh", "Al(N(CH3)2)3*": "Al to 2 Al and 1 Rh; N to 1 Al (×2)", "Cl*": "Cl to 1 Al and 2 Rh"}, "along_the_path": {"before": {"eV_against_the_top_on_the_structures_mesh": -0.59, "parting_Al1–Cl29_Å": 2.22, "bonded": "N to 1 Al; N to 1 Rh; Cl to 1 Rh"}, "top": {"eV_against_the_top_on_the_structures_mesh": 0.0, "parting_Al1–Cl29_Å": 2.69, "bonded": "Al to 1 Al and 2 Rh; N to 1 Al; N to 1 Rh; Cl to 1 Al and 1 Rh"}, "after": {"eV_against_the_top_on_the_structures_mesh": -0.8, "parting_Al1–Cl29_Å": 5.89, "bonded": "Al to 1 Al and 2 Rh; N to 1 Al; N to 1 Rh; Cl to 1 Al and 2 Rh"}}, "at_the_top": {"bonds_to_the_slab_Å": {"Al1–Al(s)": [2.98], "Al1–Rh(s)": [3.07, 3.14], "N15–Al(s)": [2.09], "N24–Rh(s)": [2.27], "Cl29–Rh(s)": [2.5], "Cl29–Al(s)": [2.57]}, "own_bonds_Å": {"Al1–N6": 1.82, "C2–N6": 1.45, "N6–C7": 1.45, "Al1–N15": 1.92, "C11–N15": 1.49, "N15–C16": 1.49, "Al1–N24": 1.91, "C20–N24": 1.48, "N24–C25": 1.48, "Al1–Cl29": 2.69}, "bader_charge_e": -0.67, "bader_charges_e": {"Al1": 2.35, "C2": 0.36, "N6": -1.37, "C7": 0.35, "C11": 0.29, "N15": -1.49, "C16": 0.27, "C20": 0.28, "N24": -1.25, "C25": 0.3, "Cl29": -0.7}, "work_function_eV": {"clean": 5.02, "with_it": 4.32}, "d_band_centre_of_the_bonded_atoms_when_clean_eV": -1.62, "largest_move_of_a_slab_atom_Å": 0.35, "wavenumbers_cm-1": "112i 48 57 63 71 78 117 124 126 141 168 176 183 205 213 221 230 233 247 250 258 284 302 322 343 355 374 394 446 480 523 588 607 882 890 969 993 1003 1054 1059 1068 1076 1079 1089 1119 1122 1127 1146 1187 1196 1248 1375 1381 1392 1398 1405 1408 1412 1416 1420 1421 1428 1431 1435 1441 1446 1449 1453 1469 2833 2847 2855 2865 2869 2870 2876 2907 2922 2924 2955 2960 2960 2990 3006 3017 3024 3053"}}, "notes": ["Whatever has over nine atoms other than H is in a wider cell than the rest. Each energy is taken against its own cell's clean slab."], "run_times": ["a search for a fragment's poses with the learned potential PET-MAD (141 atoms): 855 s on 16 vCPUs (AMD EPYC).", "a search for a step's saddles with the learned potential PET-MAD (141 atoms): 1,698 s on 16 vCPUs (Intel Xeon).", "rev-vdW-DF2 search for a saddle and its ends in our DFT code, with the learned potential PET-MAD choosing the steps, 2 runs (141 atoms): 603 to 10,082 s each on 16 vCPUs (AMD EPYC, Intel Xeon).", "rev-vdW-DF2 relaxation of a slab in our DFT code (112 atoms): 67 s on 16 vCPUs (AMD EPYC).", "rev-vdW-DF2 single point on a slab in our DFT code, with a search for lower electronic states, 3 runs (112 to 141 atoms): 44 to 496 s each on 16 vCPUs (AMD EPYC).", "r²SCAN+rVV10 single point on a slab in our DFT code, with a search for lower electronic states, 2 runs (112 to 141 atoms): 207 to 434 s each on 16 vCPUs (AMD EPYC).", "optB88-vdW single point on a slab in our DFT code, with a search for lower electronic states, 2 runs (112 to 141 atoms): 58 to 107 s each on 16 vCPUs (AMD EPYC).", "RPBE single point on a slab in our DFT code, with a search for lower electronic states, 2 runs (112 to 141 atoms): 44 to 45 s each on 16 vCPUs (AMD EPYC).", "searches for saddles and their ends with a learned potential, and not DFT (141 atoms): 20 s on one shared H100.", "rev-vdW-DF2 force constants of an adsorbate by finite differences in our DFT code, 5 runs (141 atoms): 1,112 to 2,094 s each on 16 vCPUs (AMD EPYC, Intel Xeon)."]}